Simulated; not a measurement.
{"material": "amorphous Sr₀.₈B₀.₂O₁.₁ on GaN", "family": "amorphous insulators on GaN and silicon carbide", "design": {"channel": "GaN", "host": "Sr", "guest": "B", "share": 0.2, "nitrogen": 0}, "what": "one cell of amorphous Sr₀.₈B₀.₂O₁.₁", "formula": "Sr40B10O55", "method": "Quenched from the melt with the learned potential PET-MAD, which also gave the vibrations, and relaxed with its cell in r²SCAN (our DFT code). The gap with vibrations is from one snapshot, so its difference from the gap at rest is noisy. A gap is at Γ. It passes over one filled level for every 20 anions, and up to as many empty ones that are spread over fewer than ten atoms. Our DFT code is version 0.2.0, and VASP is version 6.6.1, in our patched build r10. PET-MAD gives forces in two ways, as the gradient of its energy and by a quicker direct prediction, which needn't agree with it. This cell was quenched with the gradient, and the glasses in the method's own check against measurements with the direct forces. The optical permittivity is from r²SCAN in VASP.", "check_against_measurements": {"summary": "Barriers for holes were compared with 18 photoemission values from three groups, mostly of simple oxides on GaN. A change of insulator within one group's values was 0.63 eV off, against 1.03 eV for predicting no change, but among the metal oxides alone it was hardly better than predicting no change. Barriers for electrons failed the same check (1.6 eV off, no better than no change), and oxynitrides, the interface's own dipole and the other properties are unchecked.", "properties": {"barrier for holes": {"bar": "missed, with an error in a change of 0.63 eV, where 0.5 was allowed and predicting no change gives 1.03", "least_change_taken_as_resolved": "0.65 eV"}}, "failed": {"barrier for electrons": "an error in a change of 1.63 eV, against a bar of 0.50 and 1.60 for predicting no change"}}, "known_limit": "Against 12 measured cases on GaN and SiC, ten of this method's conduction edges were within about 0.8 eV, as often high as low. MgO's was about 3 eV too low, and that of an oxide of Al and Ti 1.5 eV too high. So a change in the barrier for electrons between insulators was no better than predicting none.", "caveats": ["By our own rule, a cell is partly crystallised if its cations' strongest Bragg peak is over half a perfect crystal's. Glassy ones have 0.15 to 0.4 of it, and some lie between.", "The hybrid's gaps of these glasses can miss those of real films by about 2 eV either way. Silica's is 9.9 eV against a measured 8.9 (Afanas'ev and Stesmans, 2000), and MgO's barriers on GaN are 2.3 eV for holes and 0.1 for electrons, against a measured 1.2 and 2.8 (Supardan and colleagues, 2019)."], "quench_ps": 13.8, "partly_crystallised": false, "density_g_cm3": 4.0, "optical_permittivity_zz": 3.009, "gap_ev": {"r2scan": 2.979, "hse06": 3.949, "dielectric_dependent_pbe0": 5.377, "dielectric_dependent_pbe0_with_vibrations": 5.295}, "cations": {"B": {"anions_around": 3.0, "median_bond_angstrom": 1.39}, "Sr": {"anions_around": 5.45, "median_bond_angstrom": 2.52}}, "largest_force_left_ev_angstrom": 0.058, "structure_from_learned_potential": {"lattice_angstrom": [[12.34, 0.0, 0.0], [0.0, 12.34, 0.0], [0.0, 0.0, 12.34]], "sites_fractional": [["O", 0.0709, 0.2767, 0.2531], ["Sr", 0.9421, 0.5151, 0.752], ["O", 0.1065, 0.204, 0.008], ["Sr", 0.2137, 0.8427, 0.9854], ["O", 0.429, 0.4972, 0.4411], ["O", 0.372, 0.9011, 0.8932], ["Sr", 0.2375, 0.4259, 0.3702], ["Sr", 0.6789, 0.1052, 0.4788], ["Sr", 0.3849, 0.0337, 0.7557], ["Sr", 0.8342, 0.9255, 0.1141], ["B", 0.5206, 0.5352, 0.3859], ["B", 0.3005, 0.8931, 0.2561], ["Sr", 0.7204, 0.6906, 0.0119], ["O", 0.7638, 0.5237, 0.8602], ["O", 0.6551, 0.8374, 0.1233], ["Sr", 0.5018, 0.3036, 0.4228], ["Sr", 0.9642, 0.1552, 0.6564], ["O", 0.2423, 0.9803, 0.2921], ["O", 0.8055, 0.2556, 0.0802], ["Sr", 0.2503, 0.2851, 0.6212], ["O", 0.6507, 0.3677, 0.896], ["O", 0.0526, 0.4812, 0.9132], ["Sr", 0.7029, 0.3663, 0.2251], ["B", 0.1614, 0.0587, 0.6831], ["Sr", 0.9957, 0.6182, 0.5045], ["O", 0.4406, 0.2165, 0.6888], ["O", 0.0472, 0.7489, 0.9291], ["Sr", 0.7703, 0.2061, 0.898], ["O", 0.8216, 0.5554, 0.5939], ["Sr", 0.9042, 0.6173, 0.2335], ["Sr", 0.1284, 0.5779, 0.0729], ["Sr", 0.7509, 0.386, 0.5316], ["O", 0.8655, 0.8226, 0.9233], ["Sr", 0.4531, 0.3523, 0.834], ["O", 0.7463, 0.2655, 0.3801], ["O", 0.5003, 0.0735, 0.1624], ["O", 0.1893, 0.4059, 0.173], ["O", 0.3913, 0.8511, 0.3077], ["Sr", 0.1658, 0.3232, 0.8739], ["Sr", 0.8533, 0.8993, 0.4651], ["Sr", 0.5702, 0.917, 0.2797], ["O", 0.0308, 0.9647, 0.0686], ["Sr", 0.5345, 0.9344, 0.0012], ["Sr", 0.5511, 0.2181, 0.0362], ["O", 0.3724, 0.2621, 0.9784], ["Sr", 0.6949, 0.6738, 0.4402], ["O", 0.2696, 0.6191, 0.3106], ["B", 0.5103, 0.1447, 0.2485], ["O", 0.2955, 0.6595, 0.9854], ["O", 0.1023, 0.4315, 0.5174], ["B", 0.1765, 0.6781, 0.3326], ["O", 0.5592, 0.6846, 0.5829], ["O", 0.3173, 0.2645, 0.4419], ["Sr", 0.4464, 0.5351, 0.6409], ["O", 0.093, 0.6783, 0.2597], ["O", 0.5746, 0.0772, 0.6622], ["O", 0.8939, 0.0827, 0.8212], ["O", 0.1707, 0.7319, 0.4318], ["O", 0.2642, 0.8368, 0.1663], ["O", 0.9114, 0.01, 0.2772], ["Sr", 0.7404, 0.9499, 0.8079], ["O", 0.5758, 0.522, 0.8034], ["O", 0.5226, 0.2553, 0.2282], ["O", 0.8751, 0.7185, 0.3902], ["Sr", 0.3861, 0.7155, 0.4548], ["O", 0.639, 0.0761, 0.931], ["Sr", 0.8766, 0.4302, 0.0192], ["Sr", 0.387, 0.6816, 0.1732], ["Sr", 0.5653, 0.8785, 0.6053], ["Sr", 0.9687, 0.8253, 0.7511], ["O", 0.6143, 0.7969, 0.8582], ["O", 0.7966, 0.8354, 0.6583], ["B", 0.0325, 0.369, 0.5775], ["Sr", 0.258, 0.2194, 0.1261], ["O", 0.3725, 0.9242, 0.5842], ["B", 0.0836, 0.3743, 0.1998], ["O", 0.7611, 0.5338, 0.1313], ["B", 0.5415, 0.1843, 0.6517], ["O", 0.9255, 0.7371, 0.0832], ["O", 0.999, 0.4442, 0.1777], ["O", 0.3273, 0.68, 0.6813], ["B", 0.9504, 0.7712, 0.9791], ["Sr", 0.3219, 0.0628, 0.4472], ["O", 0.8603, 0.0818, 0.5265], ["Sr", 0.9703, 0.1555, 0.1324], ["O", 0.6168, 0.4775, 0.3962], ["Sr", 0.4345, 0.7241, 0.8425], ["O", 0.6057, 0.2584, 0.5966], ["O", 0.3026, 0.4292, 0.7505], ["Sr", 0.1965, 0.5898, 0.7971], ["O", 0.5177, 0.6309, 0.3286], ["Sr", 0.0692, 0.8871, 0.2419], ["O", 0.1189, 0.9601, 0.7187], ["O", 0.1598, 0.0907, 0.5775], ["O", 0.0548, 0.3473, 0.6874], ["Sr", 0.2104, 0.8152, 0.6107], ["Sr", 0.0637, 0.0501, 0.9032], ["B", 0.6634, 0.4706, 0.854], ["O", 0.6614, 0.8957, 0.4419], ["O", 0.0539, 0.6709, 0.6813], ["O", 0.9405, 0.3221, 0.5358], ["Sr", 0.7058, 0.6683, 0.7167], ["O", 0.1977, 0.1317, 0.7617], ["O", 0.5103, 0.1062, 0.354], ["Sr", 0.9241, 0.1909, 0.3821]]}, "structure_after_r2scan": {"lattice_angstrom": [[12.064, 0.286, 0.011], [0.286, 11.985, 0.084], [0.011, 0.084, 12.908]], "sites_fractional": [["O", 0.0725, 0.2712, 0.249], ["Sr", 0.9337, 0.5066, 0.7532], ["O", 0.089, 0.2132, 0.0059], ["Sr", 0.2171, 0.8473, 0.9953], ["O", 0.4233, 0.5112, 0.4256], ["O", 0.3615, 0.9008, 0.8884], ["Sr", 0.2294, 0.4413, 0.3864], ["Sr", 0.6942, 0.0965, 0.4641], ["Sr", 0.3951, 0.0202, 0.7447], ["Sr", 0.8513, 0.9133, 0.1058], ["B", 0.5191, 0.5484, 0.3784], ["B", 0.3314, 0.9382, 0.2364], ["Sr", 0.7138, 0.6838, 0.0082], ["O", 0.7548, 0.5071, 0.8574], ["O", 0.6696, 0.8405, 0.1172], ["Sr", 0.4982, 0.3078, 0.415], ["Sr", 0.9475, 0.1276, 0.6561], ["O", 0.2636, 0.0328, 0.2506], ["O", 0.7941, 0.2465, 0.0731], ["Sr", 0.2476, 0.2825, 0.6222], ["O", 0.6326, 0.3623, 0.9053], ["O", 0.0521, 0.4815, 0.9087], ["Sr", 0.7059, 0.3609, 0.2236], ["B", 0.1623, 0.0614, 0.6837], ["Sr", 0.9989, 0.6048, 0.5164], ["O", 0.4455, 0.2129, 0.6801], ["O", 0.0618, 0.7473, 0.9147], ["Sr", 0.7572, 0.1966, 0.8987], ["O", 0.8183, 0.5476, 0.5972], ["Sr", 0.8991, 0.6103, 0.2207], ["Sr", 0.132, 0.5676, 0.0601], ["Sr", 0.7498, 0.3825, 0.5189], ["O", 0.8671, 0.8021, 0.9296], ["Sr", 0.4476, 0.3361, 0.8286], ["O", 0.7666, 0.2595, 0.3724], ["O", 0.5116, 0.0729, 0.168], ["O", 0.1954, 0.4118, 0.1955], ["O", 0.3784, 0.88, 0.3206], ["Sr", 0.1711, 0.3158, 0.8724], ["Sr", 0.8915, 0.8843, 0.4221], ["Sr", 0.5782, 0.9001, 0.2743], ["O", 0.045, 0.9652, 0.0616], ["Sr", 0.5109, 0.9355, 0.0141], ["Sr", 0.5417, 0.2274, 0.0425], ["O", 0.3558, 0.2694, 0.9787], ["Sr", 0.704, 0.6665, 0.4474], ["O", 0.2043, 0.6492, 0.4466], ["B", 0.5179, 0.1445, 0.2501], ["O", 0.3024, 0.6626, 0.0174], ["O", 0.0916, 0.4118, 0.5295], ["B", 0.1592, 0.7267, 0.376], ["O", 0.5568, 0.6808, 0.5783], ["O", 0.3151, 0.2716, 0.4493], ["Sr", 0.4307, 0.5355, 0.6374], ["O", 0.1718, 0.7105, 0.2694], ["O", 0.5894, 0.0719, 0.6521], ["O", 0.8817, 0.06, 0.8238], ["O", 0.1056, 0.8224, 0.4158], ["O", 0.3424, 0.8877, 0.1406], ["O", 0.9248, 0.0013, 0.2662], ["Sr", 0.7149, 0.9362, 0.8275], ["O", 0.5625, 0.5132, 0.7974], ["O", 0.5244, 0.2592, 0.2302], ["O", 0.8848, 0.6845, 0.3835], ["Sr", 0.3976, 0.7421, 0.4695], ["O", 0.6071, 0.082, 0.9246], ["Sr", 0.8812, 0.4185, 0.0147], ["Sr", 0.3617, 0.6905, 0.1964], ["Sr", 0.5929, 0.881, 0.59], ["Sr", 0.9512, 0.8348, 0.7536], ["O", 0.6032, 0.7798, 0.875], ["O", 0.7679, 0.8306, 0.6798], ["B", 0.0207, 0.3498, 0.5885], ["Sr", 0.252, 0.2129, 0.1289], ["O", 0.3774, 0.9178, 0.5729], ["B", 0.0882, 0.3748, 0.2052], ["O", 0.7618, 0.526, 0.1249], ["B", 0.5475, 0.1807, 0.6388], ["O", 0.9607, 0.7169, 0.074], ["O", 0.0011, 0.4434, 0.1694], ["O", 0.3204, 0.6872, 0.6944], ["B", 0.9657, 0.7553, 0.9716], ["Sr", 0.3231, 0.0619, 0.4389], ["O", 0.8792, 0.0549, 0.5108], ["Sr", 0.9641, 0.1563, 0.1338], ["O", 0.6169, 0.4827, 0.3857], ["Sr", 0.426, 0.711, 0.857], ["O", 0.6061, 0.2553, 0.5786], ["O", 0.2954, 0.4298, 0.7479], ["Sr", 0.1821, 0.5998, 0.7961], ["O", 0.5166, 0.6525, 0.3301], ["Sr", 0.1027, 0.9113, 0.2359], ["O", 0.1033, 0.9686, 0.7141], ["O", 0.1664, 0.0936, 0.582], ["O", 0.0395, 0.3328, 0.6945], ["Sr", 0.1957, 0.8184, 0.6058], ["Sr", 0.064, 0.0547, 0.8997], ["B", 0.6499, 0.4613, 0.8541], ["O", 0.6827, 0.8821, 0.427], ["O", 0.0425, 0.6747, 0.6814], ["O", 0.933, 0.2989, 0.5452], ["Sr", 0.691, 0.6553, 0.7188], ["O", 0.2058, 0.1262, 0.7609], ["O", 0.5195, 0.1045, 0.3516], ["Sr", 0.9515, 0.1841, 0.389]]}, "run_times": ["r²SCAN and HSE06 on the channel's crystal in our DFT code (4 atoms): 11 s on 16 vCPUs (Intel Xeon).", "melt and quench of the insulator on the channel with PET-MAD, 10 runs (282 atoms): 996 to 1,590 s each on 16 vCPUs (AMD EPYC).", "r²SCAN relaxation of the stack in our DFT code, 10 runs (372 atoms): 498 to 1,105 s each on 16 vCPUs (AMD EPYC, Intel Xeon).", "melt, quench and vibrations of the glass with PET-MAD, on its energy's gradient, 6 runs (105 atoms): 4,225 to 4,439 s each on 4 vCPUs (AMD EPYC).", "r²SCAN relaxation of the glass in our DFT code, 6 runs (105 atoms): 137 to 455 s each on 16 vCPUs (AMD EPYC, Intel Xeon).", "levels of the glass in our DFT code, once with HSE06 and twice with dielectric-dependent PBE0, 6 runs (105 atoms): 234 to 678 s each on 16 vCPUs (AMD EPYC, Intel Xeon)."]}